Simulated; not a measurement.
{"formula": "Y3Cu3Si", "space_group": "C2/m", "property": "Bader charges", "method": {"name": "r²SCAN, with Bader's analysis of the density", "program": "our DFT code", "known_error": "In our tests on over 100 crystals, our DFT code's and VASP's mean charges of an element differed by 0.01 e in the median, and by about 0.3 e at most, in perchlorates, where our DFT code's match a calculation with all the electrons."}, "notes": ["Sites are numbered by element in the order of the structure's list, and are given only where an element's atoms differ by 0.05 e or more.", "A Bader charge is not an oxidation state: in a salt it's usually smaller, and in an alloy it also counts how the atoms share the space.", "Our own script averages the atoms' charges, and gives any maximum of the density on a bond between two like atoms of a non-metal or metalloid to those atoms.", "Electrons between the atoms, as in an electride, count as an atom's unless the density has a maximum there."], "structure": {"cell": {"a": 10.133, "b": 4.076, "c": 14.492, "beta": 109.11}, "sites": [["Y", "4i", 0.0417, 0, 0.3932], ["Y", "4i", 0.1019, 0, 0.9197], ["Y", "4i", 0.2538, 0, 0.2352], ["Cu", "4i", 0.3603, 0, 0.4595], ["Cu", "4i", 0.397, 0, 0.9221], ["Cu", "4i", 0.4525, 0, 0.7631], ["Si", "4i", 0.2519, 0, 0.6104]], "relaxed_in": "r²SCAN", "starting_structure": "a calculated one from the Alexandria database"}, "values": {"mean_charges_e": {"Y": 1.57, "Cu": -1.19, "Si": -1.12}, "charges_of_unlike_sites_e": {"Y1": 1.63, "Y2": 1.51, "Y3": 1.56, "Cu1": -0.7, "Cu2": -1.47, "Cu3": -1.41}, "mean_basin_volumes_Å3": {"Y": 17.1, "Cu": 22.7, "Si": 21.9}}, "ground_state": {"method": "r²SCAN", "program": "our DFT code", "energy_above_hull_meV_per_atom": 43, "magnetic_order": "none"}, "run_times": {"this_property": ["Our DFT code, r²SCAN single point with Bader charges (14 atoms, 400 k-points): 18 s on 16 vCPUs (AMD EPYC)."]}}